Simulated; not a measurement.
{"formula": "CeNiC2", "space_group": "Amm2", "property": "the elastic constants, and the bulk, shear and Young's moduli", "method": {"name": "small strains, starting from the crystal as relaxed in revPBE+D3", "program": "our DFT code", "run_in": "revPBE+D3", "as_run": ["Our DFT code strained the relaxed crystal, in revPBE+D3."], "in_general": "The cell is strained slightly along each independent direction, its atoms are relaxed, and the elastic constants are read from the stresses, in the ground state's own method and magnetic order. The moduli are Hill's means for a dense polycrystal at 0 K. They say how a perfect crystal gives at first, and nothing of when it yields or breaks. Our DFT code, VASP or ABINIT gives the forces and stresses, and our own scripts fit the constants to them. Outside our DFT code they also relax the atoms, and they correct VASP's stress for its cutoff."}, "notes": ["Our DFT code strained the relaxed crystal, in revPBE+D3."], "caution": "Some of these results are doubtful; see the notes after them.", "structure": {"cell": {"a": 3.749, "b": 4.509, "c": 5.959}, "sites": [["Ce", "2a", 0, 0, 0], ["Ni", "2b", 0.5, 0, 0.3964], ["C", "4e", 0.5, 0.1547, 0.706]], "relaxed_in": "revPBE+D3", "starting_structure": "a calculated one from the Materials Project"}, "values": {"bulk_modulus_in_GPa": null, "shear_modulus_in_GPa": null, "Young's_modulus_in_GPa": null}, "notes_on_the_results": {"notes": ["Stiffness: no reliable result. A strained cell lies 2.2 meV per atom lower than it would if its stress were linear in the strain, so the stresses give no reliable elastic constants. That can happen where a strain lets an open shell's orbitals or spins settle into another state, or where the crystal is near an instability.", "A linear fit to the stresses all the same gives, in GPa, C₁₁ = 187, C₁₂ = 77.3, C₁₃ = 112, C₂₂ = 334, C₂₃ = 168, C₃₃ = 253, C₄₄ = 113, C₅₅ = 43.1, C₆₆ = 66.2 (atoms relaxed under strains of about 2%, x along a and y in the plane of a and b). Hill's mean of those gives a bulk modulus of 157 GPa and a shear modulus of 67.0 GPa. These numbers may be far off, and don't count as results."]}, "run_times": {"this_calculation": ["Our DFT code, revPBE+D3 relaxation in a fixed cell for the elastic constants, 11 runs (8 atoms, 2,916 k-points, spin-polarised): from 4.9 min (6 steps) to 14 min (5 steps) on 16 vCPUs, summing to 89 min.", "Our DFT code, revPBE+D3 single point for the elastic constants (8 atoms, 2,916 k-points, spin-polarised): 2.4 min on 16 vCPUs (Intel Xeon).", "Together these used 24 vCPU-hours."]}}